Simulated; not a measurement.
{"material": "A free film of hexagonal (P-3m1) La2O3 with (10-11) faces, 2 layers of cations thick, at its crystal's own lattice, bare", "series": ["A free film of hexagonal (P-3m1) La2O3 with (10-11) faces, at its crystal's own lattice, bare. What changes is the thickness."], "method": "Plane-wave PAW DFT in VASP 6.6.1, with static nuclei and a 600 eV cutoff, on a neutral periodic film of La4O6 with 14 Å of vacuum and a dipole correction. It was cut from the crystal's r²SCAN+rVV10 structure (indexed on a cell of 3.927, 3.927 and 6.079 Å at 90.0°, 90.0° and 120.0°), with a face of 3.927 × 7.237 Å at 74.3°. Energies are on a 3×1 k-mesh that is shifted off Γ. Levels are on a 4×2 one with Γ, which can miss a band's edge, and so are HSE06's energies, as differences from r²SCAN+rVV10's. One-shot HSE06 is HSE06's energy and levels on r²SCAN+rVV10's orbitals, without self-consistency. There is no vibrational energy, substrate or electrode. The learned potential PET-MAD, with an electrostatic term of ours, relaxed 182 arrangements of a face on 1 cut between the layers of cations, with the inside held, and then 53 whole films. It also relaxed 1 start made from the forms that like films take at another thickness or strain, in a smaller cell or in a like compound. With steps from PET-MAD, r²SCAN+rVV10 relaxed 3 structures, and this is the lowest. The others ended +1.07 and +1.07 eV from it. One that only DFT keeps may have little or no barrier against leaving its phase. No larger cell was searched, and no other phase unless this film or a like one fell into it. Every atom was free, with no symmetry. The other functionals' values are single points on that structure and on its crystal's. Quantum ESPRESSO's are from its version 7.5, on PseudoDojo's norm-conserving files at 90 Ry. By our own marks, a film keeps its phase if at most a twentieth of its middle layers' bonds break, as few are new, and as vectors they lie within 0.35 Å of the crystal's on average. A bond that moves by over 1.2 Å counts as broken.", "known_errors": ["r²SCAN+rVV10's bare surface energies, as means over Wulff shapes, against 17 measured on oxides, nearly all by calorimetry on powders: 28% off on average (our mark is 25%), and 7 are too large in size; the changes between them are 79% off (mark 50%), and 37 of 49 go the right way. This missed our marks. The measurements disagree too: monoclinic ZrO2 has 3.45 J/m² by its heat of solution (Radha et al., 2009), and 1.93 by that of adsorbing water (Drazin and Castro, 2015).", "r²SCAN+rVV10's shifts of the outer atoms, against 18 from diffraction on TiO2, Al2O3, MgO and ZnO: 64% off on average (our mark is 40%), and 12 are too large in size; 16 of 18 have the right sign. This missed our marks.", "The crystals' ionisation energies in HSE06, one-shot or self-consistent, against 9 from photoemission on oxides and GaN: 7% off on average (our mark is 10%), and 3 are too large in size; the changes between them are 71% off (mark 50%), and 24 of 27 go the right way. This missed our marks.", "A search with twice the effort, from another seed, found a lower form, by over 0.02 J/m², in 0 of 40 bare films that keep their phase. The largest gain was 0.00 J/m², or 0% of their mean surface energy.", "The records give the forms so found, but a film with no such start may have missed as much.", "In PBEsol, Quantum ESPRESSO's energies for each area differ from VASP's by 1.1% on average, in 82 of our bare films.", "On average over the 28 of our bare La2O3 films that had both, one-shot HSE06 differs from self-consistent HSE06 by 0.1% in the energy for each area, +0.13 eV (+2.4%) in the ionisation energy and +0.15 eV (+3.5%) in the gap."], "doubts": ["Some of these results are doubtful; see the notes after them."], "thickness_at_the_crystal's_density_nm": 0.59, "r²SCAN+rVV10_phase": "Of the 8 bonds that its middle has as cut, it has broken 8, and it has made 2 new. As vectors they lie 2.26 Å from the crystal's. The coordination there is 5.0. So it has left its phase, as it was cut.", "energies": {"about": "The film's energy over that of its crystal, for the area of its two faces, so it's their mean.", "excess_energy_J_per_m2": {"r²SCAN+rVV10": 0.892, "r²SCAN": 0.723, "PBEsol": 0.69, "LDA": 0.822, "one-shot HSE06": 0.644, "HSE06": 0.645, "PBEsol in Quantum ESPRESSO": 0.694, "spread_as_percent_of_the_main_value": 28}, "the_compound's_usual_phase": "hexagonal (P-3m1)", "the_film's_energy_over_that_phase's_crystal_meV_per_cation": {"r²SCAN+rVV10": 761.8, "r²SCAN": 617.5, "PBEsol": 588.8, "LDA": 701.5, "one-shot HSE06": 549.4, "HSE06": 551.0}}, "r²SCAN+rVV10_stress": {"about": "The film's stress beyond its crystal's, as the mean of its two faces. It's positive where a face would shrink, and x is along the cell's first axis.", "excess_stress_N_per_m": {"xx": 1.81, "yy": 0.97, "xy": 0.01}}, "levels_eV": {"the_top's_vacuum_over_the_bottom's": {"r²SCAN+rVV10": 0.0, "r²SCAN": 0.0, "PBEsol": 0.0, "LDA": 0.0, "HSE06": 0.0}, "about_the_edges": "Against the vacuum beside each face. The film's own edges are its last filled and first empty levels, wherever in the film they lie.", "the_film's_own_edges": {"r²SCAN+rVV10": {"top": {"ionisation_energy": 4.99, "electron_affinity": 1.35}, "bottom": {"ionisation_energy": 4.99, "electron_affinity": 1.35}, "gap": 3.64}, "one-shot HSE06": {"top": {"ionisation_energy": 5.71, "electron_affinity": 1.21}, "bottom": {"ionisation_energy": 5.71, "electron_affinity": 1.21}, "gap": 4.5}, "HSE06": {"top": {"ionisation_energy": 5.6, "electron_affinity": 1.22}, "bottom": {"ionisation_energy": 5.59, "electron_affinity": 1.22}, "gap": 4.38}}}, "r²SCAN+rVV10_structure": {"about": "Coordinations are Hoppe's effective ones, with their weighted bond lengths. An anion's charge is Bader's, with its hydrogens'. A face's anions are those down to 1.2 Å under its outer layer of cations.", "space_group_within_0.05_A": "C2/m", "its_cut_leaves_two_like_faces": true, "the_crystal": {"coordination": 6.0, "bond_A": 2.45, "bader_charge_e": 2.08, "anions": ["2 O on 4 cations at 2.38 Å, -1.36 e", "1 O on 6 cations at 2.71 Å, -1.43 e"]}, "layers_of_cations_from_the_top": {"coordination": [5.0, 5.0], "bond_A": [2.399, 2.399], "bader_charge_e": [2.07, 2.07]}, "each_face's_anions_and_any_foreign_ones_inside": {"top": ["1 O on 3 cations at 2.35 Å, -1.37 e", "1 O on 4 cations at 2.35 Å, -1.34 e", "1 O on 5 cations at 2.69 Å, -1.43 e"], "bottom": ["1 O on 3 cations at 2.35 Å, -1.37 e", "1 O on 4 cations at 2.35 Å, -1.34 e", "1 O on 5 cations at 2.69 Å, -1.43 e"]}, "cell_A": [[3.927, 0.0, 0.0], [1.964, 6.965, 0.0], [0.0, 0.0, 18.7]], "fractional_positions": {"O": "0.4526 0.3985 0.6253; 0.2295 0.8443 0.5663; 0.0189 0.2660 0.5273; 0.8348 0.6338 0.4727; 0.6241 0.0555 0.4337; 0.4011 0.5013 0.3747", "La": "0.8737 0.5561 0.5933; 0.6009 0.1019 0.5616; 0.2528 0.7979 0.4384; 0.9800 0.3437 0.4067"}}, "notes_on_the_results": {"doubts": ["This film has left the phase that it was cut from, so its values are those of what it became, and its energy for each area isn't that phase's surface energy. "]}, "run_times": ["a search of the faces with the learned potential PET-MAD, 2 runs (10 atoms): 75 to 83 s each on 16 vCPUs (AMD EPYC).", "relaxations with the learned potential PET-MAD (10 atoms): 23 s on 8 vCPUs (AMD EPYC).", "a film's PBEsol single point in Quantum ESPRESSO (10 atoms): 68 s on 8 vCPUs (AMD EPYC).", "a crystal's PBEsol single point in Quantum ESPRESSO (5 atoms): 26 s on 8 vCPUs (AMD EPYC)."]}